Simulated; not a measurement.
{"formula": "SnO", "space_group": "P4/nmm", "property": "a dopant's or impurity's charge states, levels and formation energy", "of": {"defect": "C on O's site"}, "series": ["Guests on O's site in SnO (P4/nmm)", "C on O's site in different crystals"], "results": {"r²SCAN+rVV10": {"method": {"name": "r²SCAN+rVV10 supercell at one k-point, searched from several starting structures in PBEsol, corrected for its size, and set against HSE06's band edges, with the energies of the states that are stable or nearly so from a larger supercell of 100 atoms at four k-points", "program": "VASP 6.6.1 for the supercells and the alignment of the band edges, and our DFT code for the host's permittivities, gap in HSE06 and competing phases, with our own scripts for the search, the relaxations and the size correction", "known_error": "As it's run here, against 16 measured levels of s and p elements on a site (12 in Si or Ge), this method was 0.09 eV off on average, or 7% of the gap (34% at worst), where guessing mid-gap is 31% off. That passed our mark. It gave no value for 2 more. For impurities of all sorts it missed our pass mark in Ge, since it lacked over a fifth of the levels and it often mistook the change from one guest to another: 29 levels were 24% of the gap off on average, and mostly too high. The tests of the method as it's run here weren't blind: the calculation, and our rules for which values count, were refined after results on those cases had been seen, though nothing was fitted to them. Formation energies were checked only for 8 interstitial 3d metals in Si, and were 0.43 eV (16%) from measured ones on average, and mostly too low.", "formation_energies": "They are VASP's, all lowered by 0.05 eV, which is our DFT code's difference from it on single points at a charge of −1, each with its own elements. That is because VASP's PAW files here are lighter."}, "values": {"host_band_gap_in_HSE06_eV": 0.27, "stable_charges": [0, -1, -2], "further_charges_may_be_stable": true, "transition_levels": [{"charges": "0/-1", "above_valence_band_eV": null, "below_conduction_band_eV": null}, {"charges": "-1/-2", "above_valence_band_eV": 0.2, "below_conduction_band_eV": 0.08}], "formation_energy_with_fermi_level_at_valence_band_top_eV": {"0": null, "-1": 3.53, "-2": 3.72}, "formation_energy_with_fermi_level_in_mid_gap_eV": 3.39, "growth_for_these_energies": {"favours_the_defect": "most", "chemical_potentials_from_elements_at_0_K_eV": {"C": 0.0, "O": -2.93}, "in_equilibrium_with": ["the phases into which the crystal would decompose, in its place", "elemental C", "elemental Sn", "solid SnO₂ from the Materials Project"]}, "unpaired_electrons": {"-1": 1, "-2": 0}}, "bader_charges": {"method": "Bader's partition of r²SCAN+rVV10's density in our DFT code, on VASP's structures and spins, in units of e. They are usually much smaller than formal charges.", "by_the_cell's_charge": {"−1": {"guest": -1.58, "atom_that_it_replaces": -1.33, "nearest_neighbours": [{"element": "Sn", "count": 4, "mean_charge": 1.19, "in_the_perfect_crystal": 1.33}]}, "−2": {"guest": -1.66, "atom_that_it_replaces": -1.33, "nearest_neighbours": [{"element": "Sn", "count": 4, "mean_charge": 1.12, "in_the_perfect_crystal": 1.33}]}}}, "second_code": {"method": "Our DFT code repeated the stable states in r²SCAN+rVV10 as single points on VASP's structures and spins, with its own PAW files and its own energies of the elements. It then searched each for a lower electronic state, with the spin free and the atoms held. The structures, the band edges, any change in a larger supercell and any hydrogen-like estimate are taken from the first calculation, so those aren't checked.", "levels_above_valence_band": {"(−1/−2)": {"VASP_eV": 0.2, "dft_eV": 0.2, "difference_as_percent_of_the_gap": 1.5}}, "formation_energy_from_the_elements_in_mid_gap": {"VASP_eV": 6.37, "dft_eV": 6.32, "difference_as_percent": -0.8}, "search_by_charge": {"−1": "It found no state more than 0.05 eV lower.", "−2": "It found no state more than 0.05 eV lower."}}}, "HSE06": {"method": {"name": "HSE06 supercell at one k-point, with the atoms relaxed from where r²SCAN+rVV10 left them after a search in PBEsol, and corrected for its size, with r²SCAN+rVV10's changes of energy in a larger supercell of 100 atoms at four k-points", "program": "Our DFT code, after the semilocal runs in VASP 6.6.1, with our own scripts for the search, the relaxations and the size correction", "known_error": "As it's run here, against 18 measured levels of s and p elements on a site (13 in Si or Ge), this method was 0.08 eV off on average, or 9% of the gap (36% at worst), and mostly too high, where guessing mid-gap is 32% off. That passed our mark. For impurities of all sorts it missed our pass mark in Ge, since it lacked over a fifth of the levels and it often mistook the change from one guest to another: 30 levels were 24% of the gap off on average, and mostly too high. The tests of the method as it's run here weren't blind: the calculation, and our rules for which values count, were refined after results on those cases had been seen, though nothing was fitted to them."}, "values": {"host_band_gap_eV": 0.33, "stable_charges": [0, -1, -2], "further_charges_may_be_stable": true, "transition_levels": [{"charges": "0/-1", "above_valence_band_eV": null, "below_conduction_band_eV": null}, {"charges": "-1/-2", "above_valence_band_eV": null, "below_conduction_band_eV": null}]}}, "DD-RSH-CAM": {"method": {"name": "DD-RSH-CAM supercell at one k-point, with the atoms relaxed from where r²SCAN+rVV10 left them after a search in PBEsol, and corrected for its size, with r²SCAN+rVV10's changes of energy in a larger supercell of 100 atoms at four k-points", "program": "Our DFT code, after the semilocal runs in VASP 6.6.1, with our own scripts for the search, the relaxations and the size correction", "known_error": "As it's run here, against 16 measured levels of s and p elements on a site (13 in Si or Ge), this method was 0.10 eV off on average, or 10% of the gap (42% at worst), and mostly too high, where guessing mid-gap is 31% off. That passed our mark. It gave no value for 2 more. For impurities of all sorts it missed our pass mark in Ge, since it lacked over a fifth of the levels and it often mistook the change from one guest to another: 30 levels were 23% of the gap off on average, and mostly too high. The tests of the method as it's run here weren't blind: the calculation, and our rules for which values count, were refined after results on those cases had been seen, though nothing was fitted to them."}, "values": {"stable_charges": null, "transition_levels": null}}}, "agreement": "The functionals r²SCAN+rVV10 and HSE06 agree that this defect can turn negative (an acceptor level), and that it is stable at a charge of 0, −1 and −2. A level counts here however deep it is, and needn't dope the crystal. Further charges may be stable in each. The defect has no settled list of charges in DD-RSH-CAM. No level has a value in two of them. Levels that aren't settled in r²SCAN+rVV10, HSE06 and DD-RSH-CAM are left out of this comparison, and may differ more. These results aren't independent: the hybrids start from r²SCAN+rVV10's structures and spins, or from each other's, and try no other charge, and r²SCAN+rVV10 takes HSE06's band edges.", "formation_energy_from_the_elements_in_mid_gap": {"about": "The guest comes from its element at 0 K, and any atom that it replaces returns to its own, so no compound limits their chemical potentials. The Fermi level is in the middle of HSE06's gap, and each method has its own lowest charge there. The elements have r²SCAN's structures and magnetic orders in each method, but for weak moments and moves worth under 0.05 eV, and any change that r²SCAN found in a larger supercell is added in each. Unless it's noted otherwise, the r²SCAN and rev-vdW-DF2 values are VASP's, shifted by our DFT code's difference from it on single points in r²SCAN. The HSE06 value comes from the same code and supercells as its levels, with no dispersion forces. The rev-vdW-DF2 value comes from single points in VASP on r²SCAN's structures and spins, at each charge within 0.5 eV of the lowest in r²SCAN. HSE06's and rev-vdW-DF2's formation energies haven't been checked against measurements.", "r²SCAN+rVV10": {"program": "VASP, shifted towards our DFT code", "charge": -1, "energy_eV": 6.32}, "HSE06": {"no_value": "It isn't settled in this method."}, "rev-vdW-DF2": {"program": "VASP, shifted towards our DFT code", "charge": -1, "energy_eV": 6.25}, "agreement": {"on_the_sign": "they agree", "spread_eV": 0.07, "spread_as_percent_of_the_mean_size": 1}}, "explaining_quantities": {"about": "These are for the first supercell, and the charges that came out stable, except those whose energy is only an estimate. Each functional relaxes from the last one's structure, and stops once it's predicted to gain under 8 meV more (16 in r²SCAN, after its first step), so distances may be a few hundredths of an Å off its own minimum, or still the last one's. One k-point can split bonds that should be equal, by as much as 6% for a soft centre in a narrow gap, and so a splitting of that size doesn't show a real distortion. A guest's move off its site may be false too. Orbitals are Kohn–Sham ones at the supercell's one k-point, which misses the band edges, and count from that functional's own valence-band top with no correction for the cell's charge, so they aren't transition levels. The nearest atoms needn't all be bonded.", "host_band_edges_on_r²SCAN+rVV10's_structure_with_the_mean_potentials_aligned": {"r²SCAN+rVV10": {"valence_band_top_eV": 0.0, "conduction_band_bottom_eV": 0.03}, "HSE06": {"valence_band_top_eV": -0.16, "conduction_band_bottom_eV": 0.11}}, "host_static_permittivity_in_r²SCAN_principal_values": [12.6, 22.2, 22.2], "r²SCAN+rVV10": {"moments_and_shares": "within VASP's atomic spheres", "nearest_atoms_of_the_replaced_atom_Å": {"Sn": [2.22, 2.22, 2.22, 2.22], "O": [2.68, 2.68, 2.68, 2.68]}, "by_charge": {"-1": {"nearest_atoms_Å": {"Sn": [2.16, 2.16, 2.16, 2.16], "O": [2.83, 2.86, 2.85, 2.87]}, "guest_off_its_site_Å": 0.02, "largest_move_of_a_host_atom_Å": 0.18, "the_cell's_moment_μB": 1, "moment_on_the_guest_μB": 0.09, "highest_filled_orbital": {"eV": 0.01, "percent_on_the_guest": 6}, "lowest_empty_orbital": {"eV": 0.18, "percent_on_the_guest": 8}}, "-2": {"nearest_atoms_Å": {"Sn": [2.15, 2.15, 2.16, 2.16], "O": [2.83, 2.84, 2.87, 2.88]}, "guest_off_its_site_Å": 0.01, "largest_move_of_a_host_atom_Å": 0.2, "the_cell's_moment_μB": 0, "highest_filled_orbital": {"eV": 0.04, "percent_on_the_guest": 6}, "lowest_empty_orbital": {"eV": 1.11, "percent_on_the_guest": 0}}}}, "HSE06": {"moments_and_shares": "Hirshfeld's and Voronoi's, in our DFT code", "nearest_atoms_of_the_replaced_atom_Å": {"Sn": [2.21, 2.21, 2.21, 2.21], "O": [2.68, 2.68, 2.68, 2.68]}, "by_charge": {"0": {"is_settled": false, "nearest_atoms_Å": {"Sn": [2.16, 2.16, 2.17, 2.17], "O": [2.82, 2.84, 2.86, 2.86]}, "guest_off_its_site_Å": 0.03, "largest_move_of_a_host_atom_Å": 0.18, "the_cell's_moment_μB": 0, "highest_filled_orbital": {"eV": -0.5, "percent_on_the_guest": 8}, "lowest_empty_orbital": {"eV": 0.38, "percent_on_the_guest": 11}}, "-1": {"is_settled": false, "nearest_atoms_Å": {"Sn": [2.16, 2.16, 2.17, 2.17], "O": [2.83, 2.85, 2.86, 2.86]}, "guest_off_its_site_Å": 0.02, "largest_move_of_a_host_atom_Å": 0.18, "the_cell's_moment_μB": 1, "moment_on_the_guest_μB": 0.14, "highest_filled_orbital": {"eV": -0.04, "percent_on_the_guest": 8}, "lowest_empty_orbital": {"eV": 0.43, "percent_on_the_guest": 13}}, "-2": {"is_settled": false, "nearest_atoms_Å": {"Sn": [2.16, 2.16, 2.16, 2.16], "O": [2.83, 2.85, 2.87, 2.88]}, "guest_off_its_site_Å": 0.02, "largest_move_of_a_host_atom_Å": 0.2, "the_cell's_moment_μB": 0, "highest_filled_orbital": {"eV": -0.01, "percent_on_the_guest": 9}, "lowest_empty_orbital": {"eV": 1.47, "percent_on_the_guest": 0}}}}, "DD-RSH-CAM": {"moments_and_shares": "Hirshfeld's and Voronoi's, in our DFT code", "nearest_atoms_of_the_replaced_atom_Å": {"Sn": [2.2, 2.2, 2.2, 2.2], "O": [2.68, 2.68, 2.68, 2.68]}, "by_charge": {"0": {"is_settled": false, "nearest_atoms_Å": {"Sn": [2.17, 2.17, 2.17, 2.18], "O": [2.82, 2.84, 2.86, 2.87]}, "guest_off_its_site_Å": 0.03, "largest_move_of_a_host_atom_Å": 0.19, "the_cell's_moment_μB": 0, "highest_filled_orbital": {"eV": -0.47, "percent_on_the_guest": 8}, "lowest_empty_orbital": {"eV": 0.65, "percent_on_the_guest": 12}}, "-1": {"is_settled": false, "nearest_atoms_Å": {"Sn": [2.17, 2.17, 2.17, 2.17], "O": [2.84, 2.86, 2.86, 2.87]}, "guest_off_its_site_Å": 0.02, "largest_move_of_a_host_atom_Å": 0.19, "the_cell's_moment_μB": 1, "moment_on_the_guest_μB": 0.16, "highest_filled_orbital": {"eV": -0.03, "percent_on_the_guest": 8}, "lowest_empty_orbital": {"eV": 0.72, "percent_on_the_guest": 14}}, "-2": {"is_settled": false, "nearest_atoms_Å": {"Sn": [2.16, 2.16, 2.17, 2.17], "O": [2.84, 2.86, 2.88, 2.89]}, "guest_off_its_site_Å": 0.02, "largest_move_of_a_host_atom_Å": 0.2, "the_cell's_moment_μB": 0, "highest_filled_orbital": {"eV": 0.0, "percent_on_the_guest": 10}, "lowest_empty_orbital": {"eV": 1.71, "percent_on_the_guest": 0}}}}}, "structure": {"host": {"relaxed_in": "r²SCAN+rVV10", "relaxed_by": "our DFT code", "origin_choice": 2, "cell": {"a": 3.795, "c": 4.767}, "sites": [["Sn", "2c", 0.25, 0.25, 0.2403], ["O", "2a", 0.75, 0.25, 0]], "starting_structure": "a measured one from the Crystallography Open Database"}, "defect_in_r²SCAN+rVV10": {"supercell_vectors_Å": [[7.589, -3.795, 4.767], [3.795, 7.589, -4.767], [-3.795, 7.589, 4.767]], "the_16_nearest_atoms_from_the_guest_by_charge_Å": {"-1": [["Sn", 1.88, 0.01, 1.06], ["Sn", -0.02, -1.85, -1.12], ["Sn", -1.87, 0.01, 1.08], ["Sn", -0.03, 1.85, -1.13], ["O", 2.02, -1.99, -0.02], ["O", -2.04, 2.0, -0.01], ["O", 2.03, 2.01, -0.06], ["O", -2.04, -2.02, -0.03], ["O", 0.01, -3.75, 0.04], ["O", -0.01, 3.76, 0.04], ["O", 3.8, 0.0, -0.14], ["O", -3.8, 0.0, -0.11], ["Sn", -0.02, 1.87, 3.59], ["Sn", 0.03, -1.86, 3.62], ["Sn", -1.91, -0.03, -3.63], ["Sn", 1.91, 0.01, -3.66]], "-2": [["Sn", 1.86, 0.03, 1.08], ["Sn", -0.01, -1.83, -1.14], ["Sn", -0.03, 1.83, -1.14], ["Sn", -1.85, 0.0, 1.11], ["O", -2.01, 1.98, 0.01], ["O", 2.03, -1.99, 0.0], ["O", -2.03, -2.03, -0.04], ["O", 2.03, 2.03, -0.06], ["O", 0.02, -3.77, 0.08], ["O", 0.0, 3.78, 0.06], ["O", -3.8, -0.01, -0.13], ["O", 3.81, 0.01, -0.16], ["Sn", -0.01, 1.87, 3.59], ["Sn", 0.04, -1.86, 3.6], ["Sn", -1.92, -0.03, -3.62], ["Sn", 1.93, 0.03, -3.63]]}}}, "notes": {"on all the methods": ["Charges from 0 to −2 were calculated, in a supercell of 48 atoms whose images lie 9.7 Å apart. There, at one mean-value k-point, away from Γ, VASP relaxed 20 defect structures with PBEsol, and then, with r²SCAN+rVV10, the best at each charge that the defect held. A relaxation stops, often at its first step in the second functional, once it is predicted to gain under 4 meV more in the first or 8 meV in the second (16 after its first step), and that gain is counted. One that runs out of steps may have up to 50 meV left. The size correction (after Kumagai and Oba) uses a static permittivity of 13 to 22 by axis. That permittivity may not be converged. Of the structures in PBEsol, 12 began from random distortions, at charges of 0, −1 and −2. Where PBEsol left other forms near the best there, the lowest few were relaxed in r²SCAN+rVV10 too. That stage found no clearly lower state that is counted.", "Every value leaves out spin–orbit coupling.", "The host was relaxed with its symmetry kept. On a coarser k-mesh that both codes took, VASP's gap with the supercell's PAW files differs from our DFT code's in HSE06 by +0.017 eV (+6.2%), and in DD-RSH-CAM by +0.030 eV (+8.4%).", "DD-RSH-CAM's share of exact exchange comes from the electronic permittivity in r²SCAN, and wasn't made self-consistent. Fitted to the screening in the random-phase approximation on r²SCAN's bands, its inverse range is 1.30 Å⁻¹.", "The search can still miss a lower structure. In 91 settled defects of a random sample, twelve further random starting structures at each charge that they held lowered the least energy at some Fermi level by over 0.1 eV in 11, in r²SCAN's first supercell. The median of those falls was 0.4 eV (17% of the gap), and the largest 1.9 eV. Counting unstable charges too, 27 of 424 states fell by over 0.1 eV. This record's values include no such further random structures.", "To scale any error here, 0.1 eV is 37% of this crystal's gap in HSE06. The tests and other runs of ours that the methods' notes cite mostly used earlier builds of the programs."], "on r²SCAN+rVV10": ["Aligned by the mean electrostatic potential, HSE06's valence-band top lies 0.16 eV below r²SCAN+rVV10's, and its conduction-band bottom 0.08 eV above r²SCAN+rVV10's, whose gap is 0.03 eV with the supercell's settings. Since its bands meet or nearly do, r²SCAN+rVV10's edges needn't be the same states as HSE06's, so whatever rests on them is rough. Unless it is said below, a deep level stays put while those edges move, so its depth changes by that edge's shift.", "With r²SCAN+rVV10, VASP also relaxed the states that are stable or nearly so in a larger supercell, of 100 atoms whose images lie 12.3 Å apart, and corrected them likewise. That changed their energies by +0.17 eV at 0, +0.02 eV at −1 and −0.10 eV at −2. In that cell they and the perfect crystal were last relaxed with four k-points in place of one, which by itself changed their energies by up to 0.01 eV, except that a state with a trapped or a widely spread carrier kept one, and takes that change from a state without it. The results include those changes, while the structures are the first cell's. Any other charge takes the change of the nearest one that was repeated. Counting from the valence-band top, the first cell alone gave (0/−1) at 0.13 eV. A still larger cell might move (−1/−2) by up to as much again, either way.", "The level (0/−1) isn't given: a further hole may well be held like the one before it, but this method can't show how deeply. It isn't known whether the defect can turn positive. At a charge of −1 the hole has a wide orbital made of the band's own states, so that hole's energy is counted from the valence-band top, and moves with it from r²SCAN to HSE06.", "At a charge of −2, it has 4 Sn at 2.16 Å and 4 O at 2.83 to 2.88 Å, where O had 4 Sn at 2.22 Å and 4 O at 2.68 Å. At a charge of −1, with one unpaired electron, it has 4 Sn at 2.16 Å and 4 O at 2.83 to 2.87 Å, where O had 4 Sn at 2.22 Å and 4 O at 2.68 Å.", "These energies put the crystal 40 meV per atom above its competing phases of other formulas, so it is taken as level with them, which narrows the chemical potentials' range or fixes them.", "That near the conduction-band bottom, and at so high a charge, (−1/−2) may not lie in the gap at all, given the error of the correction for the cell's size.", "These further numbers aren't settled. By r²SCAN+rVV10's own states, at 0, −1 and −2, (0/−1) lies 0.02 eV inside the valence band. A carrier in a wide orbital is counted from its band edge there, and moves with it from r²SCAN to HSE06. The energy of so spread a hole depends on the cell. At its one k-point, the perfect crystal's highest filled level lies 0.22 eV below the valence-band top.", "These numbers aren't settled, and are only for information. With the Fermi level at the valence-band top, the formation energy came out at 3.42 eV or less at a charge of 0. A bound isn't a run's energy, but that of the next charge with a weakly bound carrier added.", "O₂ is taken as no richer than at 1000 K and 1 bar, and all else is at 0 K.", "The chemical potentials rest on energies at 0 K in r²SCAN+rVV10, by our DFT code, of the elements, the host and any competing phases, each relaxed within its symmetry and searched for lower magnetic states in small cells. Those phases were picked from lists of known and predicted crystals by earlier calculations and learned potentials' estimates, so one may have been missed. Unmeasured cells that seem to be only the host with a little of the guest weren't counted.", "Between the charges −1 and −2 this C's Bader charge changes by only 0.08 e, so the carriers that make that difference probably lie mostly on the host's atoms.", "Only the nearest neighbours are listed, so longer bonds may be left out."], "on HSE06": ["Our DFT code then relaxed the perfect cell and three of the defect's structures in HSE06, on the same lattice but without dispersion forces. The perfect cell's atoms moved by up to 0.02 Å, which gained 0.05 eV, and the defect's structures were given the same moves beforehand. The valence-band top and the gap of 0.33 eV are HSE06's by our DFT code for the crystal's own cell, whose atoms were relaxed likewise, but on a k-mesh and with its symmetry kept. That widened the gap by 0.06 eV.", "A carrier is widely spread in the hybrid. In so small a cell such a hole's exchange with itself and the size correction tend to make its level too deep, and it may really be shallow. Such an electron's level is less sure. The levels beside a charge of −1 aren't settled.", "At each structure's end our DFT code searched for a lower electronic state, with the net spin free. The atoms were held in that search, so it can miss a state that is lower only once they have moved. For the states that count it found none more than 0.03 eV lower.", "With r²SCAN+rVV10, VASP also relaxed the states that are stable or nearly so in a larger supercell, of 100 atoms whose images lie 12.3 Å apart, and corrected them likewise. That changed their energies by +0.17 eV at 0, +0.02 eV at −1 and −0.10 eV at −2. In that cell they and the perfect crystal were last relaxed with four k-points in place of one, which by itself changed their energies by up to 0.01 eV, except that a state with a trapped or a widely spread carrier kept one, and takes that change from a state without it. HSE06 wasn't run in that cell, and its energies at those charges are given the same changes. A still larger cell might move a level by up to as much again, either way. Any other charge takes the change of the nearest one that was repeated.", "As the Fermi level rises through the gap, the defect's charge goes from 0 to −1, then −2. (0/−1) isn't settled, and came out 0.08 eV above the valence-band top and 0.26 eV below the conduction-band bottom. (−1/−2) isn't settled, and came out 0.30 eV above the valence-band top and 0.04 eV below the conduction-band bottom. No positive state was found to be stable in the gap.", "Counting from the valence-band top, the study from r²SCAN+rVV10's energies, in HSE06's gap of 0.27 eV on r²SCAN's structure, has (0/−1) not settled; (−1/−2) at 0.20 eV.", "At a charge of −2, it has 4 Sn at 2.16 Å and 4 O at 2.83 to 2.88 Å, where O had 4 Sn at 2.21 Å and 4 O at 2.68 Å. At a charge of −1, with one unpaired electron and 35% of the atoms' spin on one C and three Sn, it has 4 Sn at 2.16 Å and 4 O at 2.83 to 2.86 Å, where O had 4 Sn at 2.21 Å and 4 O at 2.68 Å. At a charge of 0, it has 4 Sn at 2.17 Å and 4 O at 2.82 to 2.86 Å, where O had 4 Sn at 2.21 Å and 4 O at 2.68 Å.", "The defect's own relaxation in HSE06 gained 0.01 eV at 0, 0.01 eV at −1 and 0.01 eV at −2. At a charge of 0 and −1 a carrier has a wide orbital, which in so small a cell gains up to 0.16 eV too much by exchange with itself, so it may be bound that much less.", "No run was made at a positive charge, since the search stops where PBEsol shows no level of the defect's own for more holes, so such a state isn't ruled out. That near the conduction-band bottom, and at so high a charge, (−1/−2) may not lie in the gap at all, given the error of the correction for the cell's size.", "Only the nearest neighbours are listed, so longer bonds may be left out."], "on DD-RSH-CAM": ["Our DFT code then relaxed the perfect cell and three of the defect's structures in DD-RSH-CAM, on the same lattice but without dispersion forces. The perfect cell's atoms moved by up to 0.03 Å, which gained 0.26 eV, and the defect's structures were given the same moves beforehand. The valence-band top and the gap of 0.56 eV are DD-RSH-CAM's by our DFT code for the crystal's own cell, whose atoms were relaxed likewise, but on a k-mesh and with its symmetry kept. That widened the gap by 0.20 eV. DD-RSH-CAM's share of exact exchange falls from 100% at short range to 13% at long range, which is the inverse of the crystal's electronic permittivity, and is half way between at 0.4 Å.", "At each structure's end our DFT code searched for a lower electronic state, with the net spin free. The atoms were held in that search, so it can miss a state that is lower only once they have moved. For the states that count it found none more than 0.03 eV lower.", "With r²SCAN+rVV10, VASP also relaxed the states that are stable or nearly so in a larger supercell, of 100 atoms whose images lie 12.3 Å apart, and corrected them likewise. That changed their energies by +0.17 eV at 0, +0.02 eV at −1 and −0.10 eV at −2. In that cell they and the perfect crystal were last relaxed with four k-points in place of one, which by itself changed their energies by up to 0.01 eV, except that a state with a trapped or a widely spread carrier kept one, and takes that change from a state without it. DD-RSH-CAM wasn't run in that cell, and its energies at those charges are given the same changes. A still larger cell might move a level by up to as much again, either way. Any other charge takes the change of the nearest one that was repeated.", "Its levels in DD-RSH-CAM aren't settled, since at a charge of 0 and −1 a carrier has a wide orbital, which in so small a cell gains up to 0.3 eV too much by exchange with itself.", "Counting from the valence-band top, the study from r²SCAN+rVV10's energies, in HSE06's gap of 0.3 eV, has (0/−1) not settled; (−1/−2) at 0.20 eV. That puts (−1/−2) 0.08 eV below HSE06's conduction-band bottom.", "These further numbers aren't settled. By DD-RSH-CAM's own states, at 0, −1 and −2, (0/−1) lies 0.22 eV above the valence-band top, and (−1/−2) lies 0.12 eV below the conduction-band bottom. The energy of so spread a hole depends on the cell. At its one k-point, the perfect crystal's highest filled level lies 0.26 eV below the valence-band top, and the hole gains up to 0.26 eV by exchange with itself."]}, "run_times": ["HSE06 single point, with a search for lower states, in our DFT code (48 atoms): 269 s on 8 vCPUs (Intel Xeon).", "HSE06 relaxation, with a search for lower states, in our DFT code, 4 runs (48 atoms): 354 to 631 s each on 8 vCPUs (AMD EPYC, Intel Xeon).", "HSE06 band edges of the host in our DFT code (4 atoms): 5 s on 16 vCPUs (AMD EPYC).", "HSE06 relaxation of the host's own cell in our DFT code (4 atoms): 30 s on 8 vCPUs (Intel Xeon).", "HSE06 band edges of the host in our DFT code (4 atoms): 15 s on 8 vCPUs (AMD EPYC).", "DD-RSH-CAM single point, with a search for lower states, in our DFT code (48 atoms): 415 s on 8 vCPUs (Intel Xeon).", "DD-RSH-CAM relaxation, with a search for lower states, in our DFT code, 4 runs (48 atoms): 260 to 472 s each on 8 vCPUs (AMD EPYC, Intel Xeon).", "DD-RSH-CAM band edges of the host in our DFT code (4 atoms): 12 s on 16 vCPUs (AMD EPYC).", "DD-RSH-CAM relaxation of the host's own cell in our DFT code (4 atoms): 20 s on 8 vCPUs (AMD EPYC).", "DD-RSH-CAM band edges of the host in our DFT code (4 atoms): 45 s on 8 vCPUs (Intel Xeon).", "HSE06 single point of a reference in our DFT code, 2 runs (2 to 4 atoms): 10 to 24 s each on 8 vCPUs (AMD EPYC).", "r²SCAN+rVV10 single point, with a search for lower states, in our DFT code, 3 runs (48 atoms): 44 to 83 s each on 8 vCPUs (Intel Xeon).", "r²SCAN+rVV10 single point of a reference in our DFT code, 2 runs (2 to 4 atoms): 8 to 19 s each on 8 vCPUs (AMD EPYC, Intel Xeon)."]}